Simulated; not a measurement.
{"series": "the step H in the N vacancy → the vacancy + H on a nearby anion, in a cell of charge +2, at the N vacancy of amorphous Si₃N₄ in a stack of Si₃N₄ on Si(001), by its depth at interface 1, Si(001) under Si₃N₄", "what_changes": "its depth, and with it the local bonds and strain, which differ from site to site", "about": "These values are gathered from the members' own records, and the series may have further members that aren't given here. A pair of members is compared in the methods that have both. The methods disagree on it if two put it in opposite orders, each by more than any stated margin, and it's otherwise too close to tell if one is within that margin. Signs are counted likewise. A percentage is null where the mean size is within the margin. Agreement between methods doesn't show that they're right.", "quantities": [{"quantity": "the barrier from the start, in eV", "methods_and_checks": ["Plane-wave PAW DFT, with waves that fade out about a cutoff of 510 eV and end at 561, the one k-point (¼, ¼, ¼) and 0.01 eV of Gaussian smearing. A learned potential proposed each route, and r²SCAN and HSE06 each relaxed its ends and its elastic band, unless a member's note says otherwise. The other hybrids are single points on HSE06's path, and the other functionals on r²SCAN's. Each member has its own lowest route, so the partner atoms can differ, as well as what the series changes. A route has a start and an end. Each is this route's own local minimum, with the reactants or the products side by side, and their lowest form can lie well under it. Against 10 measured activation energies of H₂'s reaction with dangling bonds and of the H's loss, with zero-point terms, HSE06 was 0.35 eV off on average (16% of their size). That missed our marks, but beat predicting no change between like cases. The others' mean misses were: HISS 0.36 eV (17%), r²SCAN 0.39 eV (18%). At the Si and Ge of a channel, its barriers counted from H₂ in the gas were on average 0.33 eV too low (21%), and its energies to free an H atom 0.48 eV too high (18%). Some of the measured barriers count from H₂ dissolved in the oxide, which could move that first error by 0.1 eV (6%) either way. Those are all in Si, SiGe, SiC or SiO₂, and no other material's, passivant's or step's energy was checked."], "members": [{"member": "at a depth of -0.1 Å (N219, which was bonded to three Si)", "note": "In r²SCAN another route's end, with the products placed otherwise, lies 0.47 eV under this one's, so the barrier from there is that much higher.", "HSE06": 2.4, "HISS": 2.65}, {"member": "at a depth of 2.1 Å (N224, which was bonded to three Si)", "note": "In HSE06 the path passes a well of at least 0.26 eV, so it is more than one step, and only one of its tops was climbed. In r²SCAN another route's end, with the products placed otherwise, lies 0.41 eV under this one's, so the barrier from there is that much higher.", "HSE06": 1.78, "HISS": 2.07, "r²SCAN": 1.65}], "agreement": {"margin": 0.05, "all methods": {"on_each_member's_sign": {"agree": 2, "disagree": 0}, "on_each_pair's_order": {"agree": 1, "disagree": 0}}, "HISS against HSE06": {"on_each_member's_sign": {"agree": 2, "disagree": 0}, "on_each_pair's_order": {"agree": 1, "disagree": 0}, "mean_difference": 0.27, "mean_absolute_difference_as_percent_of_the_mean_size": 12.9, "mean_absolute_difference_in_changes_between_members_as_percent_of_their_mean_size": 6.5}}}, {"quantity": "the reverse barrier, in eV", "methods_and_checks": ["Plane-wave PAW DFT, with waves that fade out about a cutoff of 510 eV and end at 561, the one k-point (¼, ¼, ¼) and 0.01 eV of Gaussian smearing. A learned potential proposed each route, and r²SCAN and HSE06 each relaxed its ends and its elastic band, unless a member's note says otherwise. The other hybrids are single points on HSE06's path, and the other functionals on r²SCAN's. Each member has its own lowest route, so the partner atoms can differ, as well as what the series changes. A route has a start and an end. Each is this route's own local minimum, with the reactants or the products side by side, and their lowest form can lie well under it. Against 10 measured activation energies of H₂'s reaction with dangling bonds and of the H's loss, with zero-point terms, HSE06 was 0.35 eV off on average (16% of their size). That missed our marks, but beat predicting no change between like cases. The others' mean misses were: HISS 0.36 eV (17%), r²SCAN 0.39 eV (18%). At the Si and Ge of a channel, its barriers counted from H₂ in the gas were on average 0.33 eV too low (21%), and its energies to free an H atom 0.48 eV too high (18%). Some of the measured barriers count from H₂ dissolved in the oxide, which could move that first error by 0.1 eV (6%) either way. Those are all in Si, SiGe, SiC or SiO₂, and no other material's, passivant's or step's energy was checked."], "members": [{"member": "at a depth of -0.1 Å (N219, which was bonded to three Si)", "note": "In r²SCAN another route's end, with the products placed otherwise, lies 0.47 eV under this one's, so the barrier from there is that much higher.", "HSE06": 1.32, "HISS": 1.43, "r²SCAN": 1.2}, {"member": "at a depth of 2.1 Å (N224, which was bonded to three Si)", "note": "In HSE06 the path passes a well of at least 0.26 eV, so it is more than one step, and only one of its tops was climbed. In r²SCAN another route's end, with the products placed otherwise, lies 0.41 eV under this one's, so the barrier from there is that much higher.", "HSE06": 0.9, "HISS": 1.02, "r²SCAN": 0.75}], "agreement": {"margin": 0.05, "all methods": {"on_each_member's_sign": {"agree": 2, "disagree": 0}, "on_each_pair's_order": {"agree": 1, "disagree": 0}}, "HISS against HSE06": {"on_each_member's_sign": {"agree": 2, "disagree": 0}, "on_each_pair's_order": {"agree": 1, "disagree": 0}, "mean_difference": 0.115, "mean_absolute_difference_as_percent_of_the_mean_size": 10.4, "mean_absolute_difference_in_changes_between_members_as_percent_of_their_mean_size": 2.4}, "r²SCAN against HSE06": {"on_each_member's_sign": {"agree": 2, "disagree": 0}, "on_each_pair's_order": {"agree": 1, "disagree": 0}, "mean_difference": -0.135, "mean_absolute_difference_as_percent_of_the_mean_size": 12.2, "mean_absolute_difference_in_changes_between_members_as_percent_of_their_mean_size": 7.1}}}, {"quantity": "the reaction energy, in eV", "methods_and_checks": ["Plane-wave PAW DFT, with waves that fade out about a cutoff of 510 eV and end at 561, the one k-point (¼, ¼, ¼) and 0.01 eV of Gaussian smearing. A learned potential proposed each route, and r²SCAN and HSE06 each relaxed its ends and its elastic band, unless a member's note says otherwise. The other hybrids are single points on HSE06's path, and the other functionals on r²SCAN's. Each member has its own lowest route, so the partner atoms can differ, as well as what the series changes. A route has a start and an end. Each is this route's own local minimum, with the reactants or the products side by side, and their lowest form can lie well under it. Against 10 measured activation energies of H₂'s reaction with dangling bonds and of the H's loss, with zero-point terms, HSE06 was 0.35 eV off on average (16% of their size). That missed our marks, but beat predicting no change between like cases. The others' mean misses were: HISS 0.36 eV (17%), r²SCAN 0.39 eV (18%). At the Si and Ge of a channel, its barriers counted from H₂ in the gas were on average 0.33 eV too low (21%), and its energies to free an H atom 0.48 eV too high (18%). Some of the measured barriers count from H₂ dissolved in the oxide, which could move that first error by 0.1 eV (6%) either way. Those are all in Si, SiGe, SiC or SiO₂, and no other material's, passivant's or step's energy was checked."], "members": [{"member": "at a depth of -0.1 Å (N219, which was bonded to three Si)", "note": "In r²SCAN another route's end, with the products placed otherwise, lies 0.47 eV under this one's, so the barrier from there is that much higher."}, {"member": "at a depth of 2.1 Å (N224, which was bonded to three Si)", "note": "In HSE06 the path passes a well of at least 0.26 eV, so it is more than one step, and only one of its tops was climbed. In r²SCAN another route's end, with the products placed otherwise, lies 0.41 eV under this one's, so the barrier from there is that much higher.", "HSE06": 0.88, "HISS": 1.05, "r²SCAN": 0.9}]}]}